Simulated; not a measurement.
{"formula": "BaSr2V2O8", "space_group": "R-3m", "property": "band gap under pressure", "method": {"name": "r²SCAN, from cells of slightly less and more volume with the shape and atoms relaxed, at 0 K", "program": "dft", "known_error": "In our tests of r²SCAN on nine mostly stiff crystals without moments, the gap's dE/d ln V was on average 1.0 eV from the measured one and its dE/dP 7 meV per GPa, though a soft crystal's error per GPa can be many times that."}, "notes": ["The remaining notes are on the crystal's structure and ground state.", "In our tests on thirteen oxides of pentavalent V, the gap in r²SCAN was from 13% narrower than the measured one to 30% wider, and more often wider."], "structure": {"cell": {"a": 5.651, "c": 20.487}, "sites": [["Ba", "3a", 0, 0, 0], ["Sr", "6c", 0, 0, 0.2036], ["V", "6c", 0, 0, 0.4091], ["O", "6c", 0, 0, 0.3258], ["O", "18h", 0.164, 0.836, 0.562]], "relaxed_in": "r²SCAN", "starting_structure": "a calculated one, made by putting other elements into a structure from the Materials Project or the Crystallography Open Database and relaxing it with the learned potential PET-OMat"}, "values": {"gap_slope_with_pressure_meV_per_GPa": 15.2, "gap_slope_with_log_volume_eV": -1.29, "least_direct_gap_slope_with_log_volume_eV": -1.2, "hydrostatic_bulk_modulus_GPa": 84.7}, "ground_state": {"method": "r²SCAN", "program": "dft", "energy_above_hull_meV_per_atom": 0, "band_gap_eV": 4.12, "magnetic_order": "none"}, "notes_on_the_results": {"notes": ["With 2% less and more volume (steps of 0.02 in ln V), and the shape and atoms relaxed, the pressure changes by +1.78 and −1.61 GPa, which is a bulk modulus of 84.7 GPa. Each 1% of volume changes a by 0.42% and c by 0.16%.", "The r²SCAN gap changes by +26 meV when squeezed and by −25 meV when stretched, so dE/d ln V is −1.29 eV and dE/dP is 15.2 meV per GPa.", "The least direct gap changes by +24 meV when squeezed and by −24 meV when stretched, so its dE/d ln V is −1.20 eV and its dE/dP is 14.1 meV per GPa."]}, "run_times": {"this_property": ["r²SCAN relaxation in a fixed cell, 5 runs (13 atoms, 245 k-points): from 8 s (3 steps) to 15 s (6 steps) on 16 vCPUs (AMD EPYC), summing to 55 s.", "r²SCAN single point with band energies, 3 runs (13 atoms, 4×4×4 k-mesh, bands at 28 k-points): 8 to 10 s each on 4 vCPUs (AMD EPYC), summing to 27 s.", "Together these used 16 vCPU-minutes."]}}